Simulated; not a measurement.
{"formula": "Ba4SiSb4", "space_group": "P4_2/nmc", "property": "relaxed structure and formation energy", "method": {"name": "r²SCAN+rVV10", "program": "dft"}, "notes": ["A learned potential took the relaxation's first steps, and DFT finished it. No distortion of lower symmetry was looked for, except any that an order of spins or orbitals brings, so the crystal may be unstable against one.", "The values with spin–orbit coupling rest on a further run, with no atom moved. All the others leave it out.", "The hull is built from a list of measured and predicted phases of these elements, in the same method. Most of those were relaxed by a learned potential and then loosely by DFT, which in a few left the potential's cell as it was.", "The formation energy is relative to bcc Ba, diamond Si and rhombohedral Sb.", "Our list of phases has no other structure of this formula, so none was compared.", "Its two gaps alone don't show whether spin–orbit coupling has inverted the bands.", "With spin–orbit coupling a gap in r²SCAN+rVV10 is usually too narrow, unless the bands are inverted, so it needn't be nearer the real one than the gap without."], "caution": "Some of these results are doubtful; see the notes after them.", "structure": {"origin_choice": 2, "cell": {"a": 9.898, "c": 7.165}, "sites": [["Ba", "8g", 0.25, 0.015, 0.5585], ["Si", "2a", 0.75, 0.25, 0.75], ["Sb", "8g", 0.25, 0.5254, 0.051]], "relaxed_in": "r²SCAN+rVV10", "before_relaxation": {"source": "a calculated one from the Alexandria database", "space_group": "P4_2/nmc", "origin_choice": 2, "cell": {"a": 9.997, "c": 7.242}, "sites": [["Ba", "8g", 0.25, 0.0139, 0.5581], ["Si", "2a", 0.75, 0.25, 0.75], ["Sb", "8g", 0.25, 0.5249, 0.0511]]}}, "values": {"formation_energy_eV_per_atom": -1.055, "energy_above_hull_meV_per_atom": 33, "cohesive_energy_eV_per_atom": 3.82, "band_gap_eV": 0.23, "gap_is_direct": false, "least_direct_gap_eV": 0.27, "density_g_per_cm3": 5.04, "volume_Å3_per_atom": 39.0, "magnetic_order": "none", "formation_energy_with_spin_orbit_eV_per_atom": -1.057, "band_gap_with_spin_orbit_eV": 0.12, "least_direct_gap_with_spin_orbit_eV": 0.15, "dimensions_of_bonding": 3, "is_polar": false, "nearest_neighbours_Å": {"Si–Sb": 2.64, "Ba–Si": 3.43}, "neighbours": {"Ba": "1 Si at 3.43 Å and 6 Sb at 3.53 to 3.66 Å", "Si": "4 Sb at 2.64 Å and 4 Ba at 3.43 Å", "Sb": "1 Si at 2.64 Å and 6 Ba at 3.53 to 3.66 Å"}, "lowest_mixture_of_other_formulas": [{"formula": "Ba5Sb4", "space_group": "Cmce", "share_of_atoms": 0.5, "formation_energy_eV_per_atom": -1.316, "structure_is_from": "the Materials Project"}, {"formula": "Ba3Sb4", "space_group": "Fdd2", "share_of_atoms": 0.389, "formation_energy_eV_per_atom": -1.104, "structure_is_by_analogy": true}, {"formula": "Si", "share_of_atoms": 0.111}], "energy_above_that_mixture_meV_per_atom": 33}, "notes_on_the_results": {"notes": ["With a gap as narrow as this crystal's, r²SCAN+rVV10 can put the wrong valley lowest, as it does in Ge.", "No moments survive from a start with parallel spins.", "The band gap is indirect, from Γ to a point near k = (0, 0, 0.2). At their nearest, the two edges' k-points lie 0.18 Å⁻¹ apart. The least direct gap lies at a point near k = (0, 0, 0.13). Here k is in the reciprocal axes of the conventional cell.", "In r²SCAN+rVV10, a gap as narrow as this crystal's is often half the real one, or less."], "on_the_method": {"known_error": "On compounds with a large volume per atom in our tests, it missed measured formation enthalpies by 0.06 eV per atom and volumes by 1.7% on average. Its competing phases and elements may have used any of our builds. Put on one zero, their energies agreed within 0.13 meV per atom in nine of ten, but about one magnetic run in fifty ended in another state."}}, "run_times": {"relaxation_and_ground_state": ["The learned potential PET-MAD, first guess at the structure, which DFT may not use (18 atoms): 11 s on 4 vCPUs (AMD EPYC).", "r²SCAN+rVV10 single point, 4 runs (18 atoms, 16 k-points): from 11 s (light settings) to 35 s (spin-polarised) on 4 vCPUs (Intel Xeon), summing to 80 s.", "r²SCAN+rVV10 relaxation, 2 runs (18 atoms): 17 s (24 k-points, 6 steps) and 19 s (54 k-points, 2 steps) on 16 vCPUs (Intel Xeon).", "r²SCAN+rVV10 single point with band energies, 2 runs (18 atoms, 54 k-points): 16 s (bands at 10 k-points) and 25 s (bands at 38 k-points) on 16 vCPUs (Intel Xeon).", "r²SCAN+rVV10+SOC single point with band energies, 2 runs (18 atoms, 16 k-points): 38 s (bands at 13 k-points) and 40 s (with a search for the band edges over many further k-points) on 16 vCPUs (Intel Xeon).", "Together these used 47 vCPU-minutes."]}}